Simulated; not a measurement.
{"formula": "BaPd2SnAs", "space_group": "I4/mmm", "property": "electric field gradients and quadrupole couplings", "method": {"name": "r²SCAN", "program": "dft", "known_error": "In our tests on 74 crystals, 83 quadrupole couplings of various elements lay typically 10% from the measured ones, and within 25% four times in five, though small ones can be far off."}, "notes": ["The gradients are for atoms at rest. Vzz is the tensor's principal value of largest size. A coupling is the size of eQVzz/h, for the isotope's tabulated quadrupole moment Q (Stone, IAEA, INDC(NDS)-0833, 2021). A site's number counts its element's sites in the structure's order.", "Spin–orbit coupling is left out, which can move the gradients at and beside Sn. In our tests it moved some heavy elements' by next to nothing, and Bi's in Bi₂Se₃ by over half."], "caution": "Some of these results are doubtful; see the notes after them.", "values": {"sites": {"Ba": {"Vzz_1e21_V_per_m2": 1.17, "asymmetry": 0.0, "isotope": "137Ba", "quadrupole_coupling_size_MHz": 6.7, "highest_NQR_line_MHz": 3.35}, "Pd1": {"Vzz_1e21_V_per_m2": null}, "Pd2": {"Vzz_1e21_V_per_m2": null}, "Sn": {"Vzz_1e21_V_per_m2": -15.2, "asymmetry": 0.0}, "As": {"Vzz_1e21_V_per_m2": 10.0, "asymmetry": 0.0, "Vzz_axis": "along c (along its bonds to As and Pd)", "isotope": "75As", "quadrupole_coupling_size_MHz": 75.6, "highest_NQR_line_MHz": 37.8}}}, "structure": {"cell": {"a": 4.505, "c": 22.249}, "sites": [["Ba", "4e", 0, 0, 0.1144], ["Pd", "4c", 0, 0.5, 0], ["Pd", "4e", 0, 0, 0.319], ["Sn", "4d", 0, 0.5, 0.25], ["As", "4e", 0, 0, 0.4371]], "relaxed_in": "r²SCAN", "starting_structure": "a calculated one, made by putting other elements into a structure from the Materials Project or the Crystallography Open Database and relaxing it with the learned potential PET-OMat"}, "ground_state": {"method": "r²SCAN", "program": "dft", "energy_above_hull_meV_per_atom": 25, "magnetic_order": "none"}, "notes_on_the_results": {"notes": ["In 10²¹ V/m², Vzz comes out as +5.4 (asymmetry 0.19) at Pd1 and −3.59 (asymmetry 0.00) at Pd2. That isn't given as a value, since it's what is left of large parts that cancel, on which our codes have disagreed.", "By Löwdin's projections, As's p orbital along the axis of Vzz holds 1.11 electrons, and the two across it 1.26 each on average. These counts move charge from anions to cations, so they compare only between sites with like neighbours, and to about 0.03 electron. In our tests an imbalance of under 0.2 electron followed the gradient poorly.", "At Ba and Sn, a coarser mesh of k-points may change the gradient by up to a quarter, or by 0.04 × 10²¹ V/m² where it is small."]}, "run_times": {"this_property": ["r²SCAN single point with electric field gradients (10 atoms, 1,944 k-points): 17 s on 16 vCPUs (AMD EPYC).", "r²SCAN single point with electric field gradients (10 atoms, 800 k-points): 58 s on 4 vCPUs (Intel Xeon).", "r²SCAN single point (10 atoms, 512 k-points): 61 s on 4 vCPUs (Intel Xeon).", "Together these used 12 vCPU-minutes."]}}